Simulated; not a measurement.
{"series": "A surface atom takes a neighbour's end group (the surface: Si(100)-(2×1), with one X on each dimer atom; the site: 1; the atom's end groups: X₃; the atom's bonds to the solid: 1; the earlier steps: 2 × X₂; the reacting element: Ge; the group that moves: X)", "what_changes": "the halogen X", "about": "These values are gathered from the members' own records, and the series may have further members that aren't given here. A pair of members is compared in the methods that have both. The methods disagree on it if two put it in opposite orders, each by more than any stated margin, and it's otherwise too close to tell if one is within that margin. Signs are counted likewise. A percentage is null where the mean size is within the margin. Agreement between methods doesn't show that they're right.", "quantities": [{"quantity": "the barrier from the lowest earlier minimum on the surface to the saddle, in eV", "methods_and_checks": ["Plane-wave PAW DFT on slabs in the DFT code, with no zero-point terms. A learned potential proposed the structures, r²SCAN+rVV10 converged them, and any other method is a single point on those. Against seven measured activation energies of eliminations from silanes, halodisilanes and germanes in the gas, r²SCAN+rVV10 with zero-point terms was off by 0.18 eV on average (8%), and missed our mark on the changes between like reactions (0.28 eV off, or about 100% of their mean size). On those molecules ωB97M-V (7%) and CCSD(T) (5%) met our marks. Taking SiF₂, SiCl₂, GeCl₂ or GeBr₂ out of a whole dimer on a perfect (100) terrace needed about twice the energy that their measured desorption temperatures imply (2.1 eV or 93% more, for an assumed prefactor of 10¹⁴ per second), which missed our mark, so a real face probably loses them by another route. RPBE has no dispersion term, so can put a state that dispersion binds, as it does a large adsorbed molecule, far too high. The methods' agreement is therefore also counted without it. A value “on a cluster” is a hybrid's on the slab, corrected to the named method on a cluster that is cut from it, and so isn't independent of that hybrid's."], "members": [{"member": "F", "note": "Earlier steps left its group in a pit, and the value includes the relief of any strain there.", "r²SCAN+rVV10": 2.48, "HSE06-D3(BJ)": 2.42, "rev-vdW-DF2": 2.24, "RPBE": 1.94, "ωB97M-V on a cluster": 2.75}, {"member": "Cl", "note": "Its own record lists a doubt. Earlier steps left its group in a pit, and the value includes the relief of any strain there. Its layer is crowded, and the value includes that strain or its relief.", "r²SCAN+rVV10": 0.39, "HSE06-D3(BJ)": 0.48, "rev-vdW-DF2": 0.16, "RPBE": 0.04}], "agreement": {"margin": 0.03, "all methods but RPBE and ωB97M-V on a cluster": {"on_each_member's_sign": {"agree": 2, "disagree": 0}, "on_each_pair's_order": {"agree": 1, "disagree": 0}}, "all methods": {"on_each_member's_sign": {"agree": 2, "disagree": 0}, "on_each_pair's_order": {"agree": 1, "disagree": 0}}, "HSE06-D3(BJ) against r²SCAN+rVV10": {"on_each_member's_sign": {"agree": 2, "disagree": 0}, "on_each_pair's_order": {"agree": 1, "disagree": 0}, "mean_difference": 0.015, "mean_absolute_difference_as_percent_of_the_mean_size": 5.2, "mean_absolute_difference_in_changes_between_members_as_percent_of_their_mean_size": 7.2}, "rev-vdW-DF2 against r²SCAN+rVV10": {"on_each_member's_sign": {"agree": 2, "disagree": 0}, "on_each_pair's_order": {"agree": 1, "disagree": 0}, "mean_difference": -0.235, "mean_absolute_difference_as_percent_of_the_mean_size": 16.4, "mean_absolute_difference_in_changes_between_members_as_percent_of_their_mean_size": 0.5}, "RPBE against r²SCAN+rVV10": {"on_each_member's_sign": {"agree": 2, "disagree": 0}, "on_each_pair's_order": {"agree": 1, "disagree": 0}, "mean_difference": -0.445, "mean_absolute_difference_as_percent_of_the_mean_size": 31.0, "mean_absolute_difference_in_changes_between_members_as_percent_of_their_mean_size": 9.1}}}, {"quantity": "the largest rise on the whole way from the reactants to the products, any desorption included, in eV", "methods_and_checks": ["Plane-wave PAW DFT on slabs in the DFT code, with no zero-point terms. A learned potential proposed the structures, r²SCAN+rVV10 converged them, and any other method is a single point on those. Against seven measured activation energies of eliminations from silanes, halodisilanes and germanes in the gas, r²SCAN+rVV10 with zero-point terms was off by 0.18 eV on average (8%), and missed our mark on the changes between like reactions (0.28 eV off, or about 100% of their mean size). On those molecules ωB97M-V (7%) and CCSD(T) (5%) met our marks. Taking SiF₂, SiCl₂, GeCl₂ or GeBr₂ out of a whole dimer on a perfect (100) terrace needed about twice the energy that their measured desorption temperatures imply (2.1 eV or 93% more, for an assumed prefactor of 10¹⁴ per second), which missed our mark, so a real face probably loses them by another route. RPBE has no dispersion term, so can put a state that dispersion binds, as it does a large adsorbed molecule, far too high. The methods' agreement is therefore also counted without it. A value “on a cluster” is a hybrid's on the slab, corrected to the named method on a cluster that is cut from it, and so isn't independent of that hybrid's."], "members": [{"member": "F", "note": "Earlier steps left its group in a pit, and the value includes the relief of any strain there.", "r²SCAN+rVV10": 2.53, "HSE06-D3(BJ)": 2.42, "rev-vdW-DF2": 2.24, "RPBE": 1.94, "ωB97M-V on a cluster": 2.75}, {"member": "Cl", "note": "Its own record lists a doubt. Earlier steps left its group in a pit, and the value includes the relief of any strain there. Its layer is crowded, and the value includes that strain or its relief.", "r²SCAN+rVV10": 0.39, "HSE06-D3(BJ)": 0.48, "rev-vdW-DF2": 0.35, "RPBE": 0.04}], "agreement": {"margin": 0.03, "all methods but RPBE and ωB97M-V on a cluster": {"on_each_member's_sign": {"agree": 2, "disagree": 0}, "on_each_pair's_order": {"agree": 1, "disagree": 0}}, "all methods": {"on_each_member's_sign": {"agree": 2, "disagree": 0}, "on_each_pair's_order": {"agree": 1, "disagree": 0}}, "HSE06-D3(BJ) against r²SCAN+rVV10": {"on_each_member's_sign": {"agree": 2, "disagree": 0}, "on_each_pair's_order": {"agree": 1, "disagree": 0}, "mean_difference": -0.01, "mean_absolute_difference_as_percent_of_the_mean_size": 6.8, "mean_absolute_difference_in_changes_between_members_as_percent_of_their_mean_size": 9.3}, "rev-vdW-DF2 against r²SCAN+rVV10": {"on_each_member's_sign": {"agree": 2, "disagree": 0}, "on_each_pair's_order": {"agree": 1, "disagree": 0}, "mean_difference": -0.165, "mean_absolute_difference_as_percent_of_the_mean_size": 11.3, "mean_absolute_difference_in_changes_between_members_as_percent_of_their_mean_size": 11.7}, "RPBE against r²SCAN+rVV10": {"on_each_member's_sign": {"agree": 2, "disagree": 0}, "on_each_pair's_order": {"agree": 1, "disagree": 0}, "mean_difference": -0.47, "mean_absolute_difference_as_percent_of_the_mean_size": 32.2, "mean_absolute_difference_in_changes_between_members_as_percent_of_their_mean_size": 11.2}}}, {"quantity": "the reaction energy, in eV", "methods_and_checks": ["Plane-wave PAW DFT on slabs in the DFT code, with no zero-point terms. A learned potential proposed the structures, r²SCAN+rVV10 converged them, and any other method is a single point on those. Against seven measured activation energies of eliminations from silanes, halodisilanes and germanes in the gas, r²SCAN+rVV10 with zero-point terms was off by 0.18 eV on average (8%), and missed our mark on the changes between like reactions (0.28 eV off, or about 100% of their mean size). On those molecules ωB97M-V (7%) and CCSD(T) (5%) met our marks. Taking SiF₂, SiCl₂, GeCl₂ or GeBr₂ out of a whole dimer on a perfect (100) terrace needed about twice the energy that their measured desorption temperatures imply (2.1 eV or 93% more, for an assumed prefactor of 10¹⁴ per second), which missed our mark, so a real face probably loses them by another route. RPBE has no dispersion term, so can put a state that dispersion binds, as it does a large adsorbed molecule, far too high. The methods' agreement is therefore also counted without it. A value “on a cluster” is a hybrid's on the slab, corrected to the named method on a cluster that is cut from it, and so isn't independent of that hybrid's."], "members": [{"member": "F", "note": "Earlier steps left its group in a pit, and the value includes the relief of any strain there.", "r²SCAN+rVV10": 2.53, "HSE06-D3(BJ)": 2.31, "rev-vdW-DF2": 2.16, "RPBE": 0.96, "ωB97M-V on a cluster": 2.64}, {"member": "Cl", "note": "Its own record lists a doubt. Earlier steps left its group in a pit, and the value includes the relief of any strain there. Its layer is crowded, and the value includes that strain or its relief. It's to the lowest product found, which is at another bond or site than the path. The path's own is +0.05 eV in r²SCAN+rVV10.", "r²SCAN+rVV10": -0.23, "HSE06-D3(BJ)": -0.05, "rev-vdW-DF2": -0.32, "RPBE": -2.71, "ωB97M-V on a cluster": 0.07}], "agreement": {"margin": 0.03, "all methods but RPBE and ωB97M-V on a cluster": {"on_each_member's_sign": {"agree": 2, "disagree": 0}, "on_each_pair's_order": {"agree": 1, "disagree": 0}}, "all methods": {"on_each_member's_sign": {"agree": 1, "disagree": 1}, "on_each_pair's_order": {"agree": 1, "disagree": 0}}, "HSE06-D3(BJ) against r²SCAN+rVV10": {"on_each_member's_sign": {"agree": 2, "disagree": 0}, "on_each_pair's_order": {"agree": 1, "disagree": 0}, "mean_difference": -0.02, "mean_absolute_difference_as_percent_of_the_mean_size": 14.5, "mean_absolute_difference_in_changes_between_members_as_percent_of_their_mean_size": 14.5}, "rev-vdW-DF2 against r²SCAN+rVV10": {"on_each_member's_sign": {"agree": 2, "disagree": 0}, "on_each_pair's_order": {"agree": 1, "disagree": 0}, "mean_difference": -0.23, "mean_absolute_difference_as_percent_of_the_mean_size": 16.7, "mean_absolute_difference_in_changes_between_members_as_percent_of_their_mean_size": 10.1}, "RPBE against r²SCAN+rVV10": {"on_each_member's_sign": {"agree": 2, "disagree": 0}, "on_each_pair's_order": {"agree": 1, "disagree": 0}, "mean_difference": -2.02, "mean_absolute_difference_as_percent_of_the_mean_size": 146.7, "mean_absolute_difference_in_changes_between_members_as_percent_of_their_mean_size": 33.0}, "ωB97M-V on a cluster against r²SCAN+rVV10": {"on_each_member's_sign": {"agree": 1, "disagree": 1}, "on_each_pair's_order": {"agree": 1, "disagree": 0}, "mean_difference": 0.205, "mean_absolute_difference_as_percent_of_the_mean_size": 14.9, "mean_absolute_difference_in_changes_between_members_as_percent_of_their_mean_size": 6.9}}}]}